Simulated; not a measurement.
{"formula": "EuZn2P2", "space_group": "P-3m1", "property": "the elastic constants, and the bulk, shear and Young's moduli, in a hybrid", "method": {"name": "small strains in a hybrid, starting from the crystal as relaxed in r²SCANh", "program": "dft", "run_in": "r²SCANh", "as_run": ["The DFT code strained the relaxed crystal in r²SCANh. Its stresses aren't corrected for its coarse k-mesh, since r²SCAN may not hold this insulator's state."], "in_general": "The crystal is strained slightly along each independent direction, in the hybrid that relaxed it and its own magnetic order. Each cell's atoms are relaxed on a coarse k-mesh, and r²SCAN's change of stress on a fine one corrects for that, except in a magnetic or correlated insulator, or where a strain nearly closes r²SCAN's gap. The moduli are Hill's means at 0 K. The DFT code relaxes the crystal and each strained cell's atoms, and gives the stresses. Our own scripts combine them and fit the constants."}, "notes": ["The DFT code strained the relaxed crystal in r²SCANh. Its stresses aren't corrected for its coarse k-mesh, since r²SCAN may not hold this insulator's state."], "values": {"bulk_modulus_in_GPa": 72, "shear_modulus_in_GPa": 50, "Young's_modulus_in_GPa": 121}, "structure": {"cell": {"a": 4.067, "c": 6.96}, "sites": [["Eu", "1a", 0, 0, 0], ["Zn", "2d", "1/3", "2/3", 0.3684], ["P", "2d", "1/3", "2/3", 0.7292]], "relaxed_in": "r²SCANh", "starting_structure": "a calculated one from the Materials Project"}, "notes_on_the_results": {"notes": ["Elastic constants in GPa (atoms relaxed under strains of about 1%, x along a and y in the plane of a and b): C₁₁ = 153, C₁₂ = 34.7, C₁₃ = 36.6, C₃₃ = 127, C₄₄ = 43.3, C₁₄ = 9.2.", "A polycrystal, by Hill's mean: bulk modulus 71.9 GPa, shear modulus 49.7 GPa, Young's modulus 121 GPa, Poisson's ratio 0.22."]}, "run_times": {"this_calculation": ["r²SCANh relaxation in a fixed cell for the elastic constants, 5 runs (5 atoms, 144 k-points, spin-polarised): from 21 s (3 steps) to 32 s (4 steps) on 16 vCPUs (AMD EPYC), summing to 2.3 min."]}}